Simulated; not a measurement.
{"formula": "LaCoAl", "space_group": "Pnma", "property": "electric field gradients and quadrupole couplings", "method": {"name": "r²SCAN", "program": "dft", "known_error": "In our tests on 74 crystals, none a known magnet or with a U, 83 quadrupole couplings lay typically 10% from the measured ones, but small ones can be far off, and in four salts with nearly degenerate d orbitals Fe's Mössbauer splittings were mostly 1.6 to 3 times too large."}, "notes": ["The gradients are for atoms at rest. Vzz is the tensor's principal value of largest size. A coupling is the size of eQVzz/h, for the isotope's tabulated quadrupole moment Q (Stone, IAEA, INDC(NDS)-0833, 2021).", "The gradients are those of the magnetic state, whose order, uneven filling of the orbitals or slight distortion can give a site a gradient or an asymmetry that the structure's symmetry forbids. Where it makes a site's atoms differ, the largest is given. An NQR line leaves out the hyperfine field of that order, which would split it.", "The remaining notes are on the crystal's structure and ground state.", "r²SCAN puts the magnetic metals Cr, Fe and Co too low in energy beside many of their compounds, so one that has been made can seem unstable, most of all where that element is among its competing phases."], "caution": "Some of these results are doubtful; see the notes after them.", "values": {"sites": {"La": {"Vzz_1e21_V_per_m2": 5.15, "asymmetry": 0.56, "isotope": "139La", "quadrupole_coupling_size_MHz": 25.7, "highest_NQR_line_MHz": 5.32}, "Co": {"Vzz_1e21_V_per_m2": 3.46, "asymmetry": 0.19, "isotope": "59Co", "quadrupole_coupling_size_MHz": 35.1, "highest_NQR_line_MHz": 7.5}, "Al": {"Vzz_1e21_V_per_m2": -1.09, "asymmetry": 0.17, "Vzz_axis": "at 38° to its shortest bond (to Co)", "isotope": "27Al", "quadrupole_coupling_size_MHz": 3.86, "highest_NQR_line_MHz": 1.15}}}, "structure": {"cell": {"a": 6.877, "b": 4.185, "c": 8.06}, "sites": [["La", "4c", 0.0423, 0.25, 0.1747], ["Co", "4c", 0.2721, 0.25, 0.8758], ["Al", "4c", 0.123, 0.25, 0.5546]], "relaxed_in": "r²SCAN", "starting_structure": "a calculated one from the Alexandria database"}, "ground_state": {"method": "r²SCAN", "program": "dft", "energy_above_hull_meV_per_atom": 140, "magnetic_order": "antiferromagnetic", "kind_of_order_is_decided_in_this_method": false}, "notes_on_the_results": {"notes": ["By Löwdin's projections, Al's p orbital along the axis of Vzz holds 0.79 electrons, and the two across it 0.73 each on average. These counts move charge from anions to cations, so they compare only between sites with like neighbours, and to about 0.03 electron. In our tests an imbalance of under 0.2 electron followed the gradient poorly.", "At La and Co, a coarser mesh of k-points may change the gradient by up to a quarter, or by 0.04 × 10²¹ V/m² where it is small.", "The remaining notes are on the crystal's structure and ground state.", "Another structure of this formula, one built by analogy with a form of CeCoAl, in space group C2/m, lies 87 meV per atom below the crystal.", "The magnetic order is undecided, since the lowest states are too close to rank with confidence. Only some starts reach its moments, and DFT often gives such a metal moments that the real one lacks, so this one's may not be real."]}, "run_times": {"this_property": ["r²SCAN single point with electric field gradients, 2 runs (24 atoms, spin-polarised): 1.9 min (192 k-points) and 2.7 min (420 k-points) on 16 vCPUs (Intel Xeon).", "r²SCAN single point (24 atoms, 192 k-points, spin-polarised): 2.1 min on 16 vCPUs (Intel Xeon).", "Together these used 1.8 vCPU-hours."]}}